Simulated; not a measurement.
{"formula": "NiAu6Zn12", "space_group": "R-3m", "property": "optical response and colour of a metal", "method": {"name": "r²SCAN", "program": "dft", "known_error": "In our tests on 21 metals, its reflectance near 633 nm missed the measured one by 4 percentage points in the median, but by 19 to 28 in copper, TiN and AuAl₂, and in an earlier test by 38 in VN."}, "notes": ["The spectrum is that of independent particles, without local fields or spin–orbit coupling. The free electrons' damping isn't calculated, but taken as 0.1 eV. The transitions between bands are smeared by 0.1 eV, and their lifetimes, which would smooth peaks and dips, are left out.", "A reflectance is a flat surface's at normal incidence, and the colour is that of its mirror reflection in daylight. They and ε are means over polarisations. The film is free-standing and has that mean ε, and the sunlight is AM1.5G. The sphere is far smaller than the wavelength, and a value for a range is a mean over photon energy.", "r²SCAN puts the filled d bands of Au too high, so any transitions from them begin too low, in a true metal by some tenths of an eV.", "The lowest plasmon is taken as the first energy at which ε₁ rises through zero with an ε₂ under 2, or under 5 if that zero is sharp. The strongest peak of energy loss can lie far higher. Over 8 eV ε₁ often grazes zero, so the plasmon can be many eV wide, and another zero could have counted. Its energy hasn't been tested against measurement."], "values": {"unscreened_plasma_energy_of_free_electrons_eV": 4.95, "least_unscreened_plasma_energy_over_polarisations_eV": 4.48, "polarisation_of_plasmon_and_onset": "along c", "lowest_plasmon_eV": 11.31, "interband_onset_eV": null, "reflectance_percent": {"450 nm": 72, "550 nm": 74, "633 nm": 70, "650 nm": 69}, "permittivity_at_633_nm": {"ε1": -14, "ε2": 33}, "interband_ε2": {"0.5 eV": 107, "0.75 eV": 73, "1 eV": 45, "1.25 eV": 34, "1.5 eV": 35, "2 eV": 32, "3 eV": 10, "5 eV": 4.1}, "plasmonic_quality_−ε1/ε2_at_633_nm": 0.42, "colour_CIELAB": {"L*": 88, "a*": -3, "b*": 1, "C*": 3}, "sunlight_absorbed_by_an_opaque_piece_percent": 28, "daylight_through_a_10_nm_film_percent": 14, "width_of_hyperbolic_range_eV": 0.0, "absorption_of_a_small_sphere_in_water_um2_per_um3": {"400 to 700 nm": 11, "700 to 1350 nm": 3.4}, "mean_interband_ε2_from_800_to_2500_nm": 55}, "structure": {"cell": {"a": 9.991, "c": 10.383}, "sites": [["Ni", "3a", 0, 0, 0], ["Au", "18h", 0.1576, 0.8424, 0.0575], ["Zn", "18h", 0.0903, 0.9097, 0.8161], ["Zn", "18h", 0.0987, 0.9013, 0.3913]], "relaxed_in": "r²SCAN", "starting_structure": "a calculated one from the Alexandria database"}, "ground_state": {"method": "r²SCAN", "program": "dft", "energy_above_hull_meV_per_atom": 73, "magnetic_order": "none"}, "notes_on_the_results": {"notes": ["The free electrons' plasma energy is 4.95 eV (4.5 across c and 5.8 along c). The plasmon is given for light polarised along c, where the crystal conducts best. With the transitions between bands, the lowest plasmon lies at 11.31 eV, where that polarisation's ε₁ rises through zero and ε₂, with the free electrons' part, is 1.5.", "For light polarised along c, the ε₂ of the transitions between bands is already over 1 at 0.3 eV, the lowest energy that is looked at, so no onset is given. A clear window, in which it stays under 1 just above the plasmon, is looked for only where the plasmon lies under 5 eV.", "At 633 nm, depending on the polarisation, it reflects 68% across c and 74% along c, a contrast of 6 points.", "The absorption of a small sphere of it in water has no strong, clear peak between 0.5 and 5 eV, but rises to 125 μm² per μm³ by 5 eV. The sphere's plasmon needs ε₁ near −3.5 and a small ε₂."]}, "run_times": {"this_property": ["r²SCAN single point with independent-particle optics (19 atoms, 250 k-points, 235 bands, k·p interpolation between the k-points): 2.5 min on 16 vCPUs (Intel Xeon)."]}}